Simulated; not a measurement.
{"formula": "Ca2MnRh3As4", "space_group": "P-4m2", "property": "plasma frequency and Fermi velocity", "method": {"name": "r²SCAN", "program": "The DFT code and BoltzTraP2 26.3.1", "known_error": "In our tests on 28 metals, its plasma frequencies missed the measured ones by 13% in the median and were mostly too high, most of all in the magnets Fe and FeSn, at 1.7 and 2.6 times the measured."}, "notes": ["BoltzTraP2 interpolated the bands from 1820 irreducible k-points. The sums over the Fermi surface are at 300 K, without spin–orbit coupling, averaged over magnetic domains. The plasma frequency is Drude's, unscreened. All electrons are taken to have one mean free path λ, which isn't calculated. Correlations that make electrons heavier are left out.", "These are the figures of the magnetic order that is given, and can change much with that order.", "The remaining notes are on the crystal's structure and ground state.", "r²SCAN can give a metal moments that are too large, or that the real one lacks, and can choose the wrong order."], "caution": "The crystal's structure or ground state is in some doubt; see the notes after the results.", "values": {"plasma_frequency_eV": 2.85, "rms_fermi_velocity_1e5_m_per_s": 3.03, "resistivity_times_mean_free_path_1e-16_ohm_m2": 21.4, "lowest_plasma_frequency_eV": 1.71, "highest_plasma_frequency_eV": 3.27, "resistivity_times_mean_free_path_along_best_axis_1e-16_ohm_m2": 17.0, "resistivity_times_mean_free_path_along_worst_axis_1e-16_ohm_m2": 45.4}, "structure": {"cell": {"a": 4.237, "c": 10.195}, "sites": [["Ca", "2g", 0, 0.5, 0.2569], ["Mn", "1a", 0, 0, 0], ["Rh", "1b", 0.5, 0.5, 0], ["Rh", "2g", 0, 0.5, 0.6182], ["As", "1c", 0.5, 0.5, 0.5], ["As", "1d", 0, 0, 0.5], ["As", "2g", 0, 0.5, 0.8597]], "relaxed_in": "r²SCAN", "starting_structure": "a calculated one from the Alexandria database"}, "ground_state": {"method": "r²SCAN", "program": "dft", "energy_above_hull_meV_per_atom": 89, "magnetic_order": "antiferromagnetic"}, "notes_on_the_results": {"notes": ["The plasma frequency is 3.27 eV in the ab plane and 1.71 along c, with a root mean square of 2.85. On their own k-mesh, these sums have 0.62 states per eV and atom at the Fermi level.", "The resistivity times λ is 17.0 × 10⁻¹⁶ Ω m² in the ab plane and 45.4 along c, with a harmonic mean of 21.4.", "The remaining notes are on the crystal's structure and ground state.", "In its magnetic order, a distortion strains the crystal by up to 0.3% and shifts atoms by up to 0.02 Å, which is averaged out in the structure that is given."]}, "run_times": {"this_property": ["r²SCAN single point with band energies, 14 runs (20 atoms, 256 k-points, spin-polarised): from 73 s (bands at 45 k-points) to 4.7 min (bands at 320 k-points) on 16 vCPUs (AMD EPYC), summing to 54 min.", "BoltzTraP2, band interpolation and Boltzmann transport, 5 runs (20 atoms, 24 bands): from 8 s (276 irreducible k-points) to 35 s (1,820 irreducible k-points) on 4 vCPUs (Intel Xeon), summing to 73 s.", "Together these used 15 vCPU-hours."]}}